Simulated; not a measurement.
{"formula": "LaPd4CuIn2", "space_group": "R-3m", "property": "core-level shift in X-ray photoemission", "of": {"line": "Cu 2p", "reference": "copper, in space group 225"}, "method": {"name": "r²SCAN without spin–orbit coupling, with a core electron lifted to the Fermi level on one atom in a supercell of 32 atoms, and the valence electrons relaxed (ΔSCF). Our own script subtracts the reference crystal's result", "program": "VASP 6.6.1", "known_error": "In our tests on 43 lines of metals it missed the measured shifts by 0.3 eV on average, and Pd's and Pt's in intermetallics were about 0.6 too high."}, "notes": ["A positive shift is a higher binding energy than the reference's. The initial-state part is from the level's depth in the ground state, and the screening part is positive where the hole is screened less well than in the reference. Satellites, vibrations and surfaces are left out.", "The level's depth is from the crystal's own cell, and the screening part from two runs of the supercell with the same settings, with the hole and without. There the hole's atom is a species of its own, and the others may have softer PAW files.", "The reference was calculated at its measured structure."], "structure": {"cell": {"a": 4.464, "c": 26.395}, "sites": [["La", "3a", 0, 0, 0], ["Pd", "6c", 0, 0, 0.1324], ["Pd", "6c", 0, 0, 0.4026], ["Cu", "3b", 0, 0, 0.5], ["In", "6c", 0, 0, 0.2359]], "relaxed_in": "r²SCAN", "starting_structure": "a calculated one from the Alexandria database"}, "values": {"binding_energy_from_the_fermi_level_eV": 932.31, "binding_energy_shift_eV": -0.39, "initial_state_part_eV": -0.66, "screening_part_eV": 0.26, "counted_from": "the Fermi level", "reference_counted_from": "the Fermi level"}, "ground_state": {"method": "r²SCAN", "program": "our DFT code", "energy_above_hull_meV_per_atom": 74, "magnetic_order": "none"}, "run_times": {"this_property": ["VASP, r²SCAN ground state with its core levels, 2 runs: 18 s (1 atom, 26×26×26 k-mesh) and 12 min (8 atoms, 722 k-points) on 16 vCPUs.", "VASP, r²SCAN ΔSCF core-level binding energy from a ground state and a core-hole run, 2 runs: 3.9 min (27 atoms, 4×4×4 k-mesh) and 10 min (32 atoms, 50 k-points) on 16 vCPUs (AMD EPYC).", "Together these used 7.1 vCPU-hours.", "Its runs, timed or not, include those on its reference."]}}